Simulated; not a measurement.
{"formula": "Sr2ZnPdO5", "space_group": "Cmc2_1", "property": "point defect", "of": {"defect": "N on O's site", "site": ["O", "4a", 0, 0.2745, 0.0289]}, "method": {"name": "DD-RSH-CAM supercell at one k-point, with the atoms held where r²SCAN left them after a search in PBEsol, and corrected for its size", "program": "VASP 6.6.1, with our DFT code for the band gap and the permittivities, and pydefect 0.10.1 for the correction", "known_error": "Four deep acceptors' levels were 0.4 to 1.2 eV deeper than measured."}, "notes": ["Charges from +1 to −1 were calculated, in a supercell of 90 atoms whose images lie 10.3 Å apart. There, at one mean-value k-point, away from Γ, VASP relaxed ten defect structures with PBEsol, and then, with r²SCAN, the best at each charge that the defect held. A relaxation stops, often at its first step in the second functional, once it is predicted to gain under 4 meV more in the first or 8 meV in the second, and that gain is counted. One that runs out of steps may have up to 50 meV left. The size correction (after Kumagai and Oba) uses a static permittivity of 12.5 to 17.6 by axis. Of three sites it is on the one that is lowest at a charge of −1, by 0.59 and 1.23 eV in PBEsol. Its other charges were started only there, and on another site its levels may differ. Of the five sites that O has, only three were calculated.", "VASP then ran DD-RSH-CAM on three of the defect's structures and on the perfect cell, with the atoms held. Those are the states that were stable in r²SCAN or might become so, and the hybrid hasn't tested any other charge. The valence-band top is the perfect cell's highest level, moved by r²SCAN's step from its k-point to the true top, and the gap of 2.9 eV is DD-RSH-CAM's by our DFT code. DD-RSH-CAM's share of exact exchange falls from 100% at short range to 18% at long range, which is the inverse of the crystal's electronic permittivity, and is half way between at 0.3 Å. Where a band edge is made of d levels whose shell isn't full, DD-RSH-CAM's gap can be far too wide: by 1 to 3 eV in the monoxides from MnO to NiO (Liu et al., 2020, J. Phys.: Condens. Matter 32, 015502). In our tests it is 0.7 eV too wide in TiO₂, whose shell is empty, and in LiCoO₂, whose cobalt has no moment, it is 6.5 eV where HSE06 gives 4.2.", "Only the nearest neighbours are listed, so longer bonds may be left out.", "The remaining notes are on the crystal's structure and ground state.", "The gap of an oxide of Zn, Cd, In or tetravalent Sn in r²SCAN is often half the real one."], "caution": "Some of these results are doubtful; see the notes after them.", "values": {"host_band_gap_eV": 2.94, "stable_charges": [0, -1], "transition_levels": [{"charges": "0/-1", "above_valence_band_eV": 2.31, "below_conduction_band_eV": 0.63}]}, "structure": {"cell": {"a": 3.28, "b": 14.184, "c": 10.296}, "sites": [["Sr", "4a", 0, 0.0998, 0], ["Sr", "4a", 0, 0.1297, 0.3717], ["Zn", "4a", 0, 0.4496, 0.2193], ["Pd", "4a", 0, 0.2174, 0.6521], ["O", "4a", 0, 0.0723, 0.6232], ["O", "4a", 0, 0.2745, 0.0289], ["O", "4a", 0, 0.2989, 0.2735], ["O", "4a", 0, 0.358, 0.678], ["O", "4a", 0, 0.4989, 0.3881]], "relaxed_in": "r²SCAN", "starting_structure": "a calculated one from the Alexandria database"}, "ground_state": {"method": "r²SCAN", "program": "our DFT code", "energy_above_hull_meV_per_atom": 63, "magnetic_order": "none"}, "notes_on_the_results": {"notes": ["As the Fermi level rises through the gap, the defect's charge goes from 0 to −1. (0/−1) lies 2.31 eV above the valence-band top and 0.63 eV below the conduction-band bottom. No positive state was found to be stable in the gap.", "Counting from the valence-band top, the study from r²SCAN's energies, in HSE06's gap of 1.9 eV, has (+1/0) at 0.30 eV; (0/−1) at 1.71 eV. That puts (+1/0) 1.62 eV and (0/−1) 0.21 eV below HSE06's conduction-band bottom.", "At a charge of −1, it has 2 Pd at 2.05 Å and 3 Sr at 2.55 to 2.66 Å, where O had 2 Pd at 2.08 Å and 3 Sr at 2.50 to 2.68 Å. At a charge of 0, with one unpaired electron and 58% of the atoms' spin on one N, it has 2 Pd at 2.01 Å and 3 Sr at 2.63 to 2.76 Å, where O had 2 Pd at 2.08 Å and 3 Sr at 2.50 to 2.68 Å.", "Not every starting structure settled in the search for a distortion that traps a hole at a charge of −1, so a lower state at a charge of 0 may have been missed.", "In the study in r²SCAN, the last electron at a charge of −1 is bound hardly more deeply, if at all, than one that traps itself in the perfect crystal, which gains perhaps 0.32 eV with its self-interaction avoided. So it may belong or pass to the host, and that charge may not be stable."]}, "run_times": {"this_property": ["Our DFT code, r²SCAN DFPT permittivity and Born charges with their ground state (18 atoms, 120 k-points, further k-points of its own for the field's response): 63 s on 16 vCPUs (Intel Xeon).", "Our DFT code, RPA@r²SCAN dielectric matrix at one q-point with its ground state (18 atoms, 3 k-points, 999 empty bands, 150 eV screening cutoff): 30 s on 16 vCPUs (Intel Xeon).", "Our DFT code, DD-RSH-CAM single point (18 atoms, 80 k-points): 4.2 min on 16 vCPUs (Intel Xeon).", "Our DFT code, DD-RSH-CAM's screened stand-in single point with band energies (18 atoms, 80 k-points, bands at 4 k-points): 4.7 min on 16 vCPUs (Intel Xeon).", "Our DFT code, r²SCAN single point (18 atoms, 81 k-points): 49 s on 4 vCPUs (Intel Xeon).", "Our DFT code, HSE06 single point with band energies (18 atoms, 80 k-points, bands at 4 k-points): 2.2 min on 16 vCPUs (AMD EPYC).", "Our DFT code, r²SCAN single point with band energies (18 atoms, 80 k-points, bands at 4 k-points): 23 s on 4 vCPUs (Intel Xeon).", "Our DFT code, r²SCAN DFPT Γ-point phonons, permittivity and Born charges with their ground state (18 atoms, 120 k-points, further k-points of its own for the field's response): 76 s on 16 vCPUs (AMD EPYC).", "pydefect, finite-size charge corrections, 12 runs: 2 to 3 s each on 4 vCPUs, summing to 27 s.", "Its runs, timed or not, include those on the perfect crystal, and the semilocal search for the defect's structures."]}}